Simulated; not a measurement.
{"formula": "K3Tl3VBr8", "space_group": "R-3m", "property": "magnetic ground state among collinear orders", "method": {"name": "r²SCAN+U+rVV10 (U = 1 eV on V)", "program": "dft", "known_error": "On oxides and halides with a U in our tests, it told rightly whether a magnet has a net moment or is an antiferromagnet in 158 of 184, missed measured ordered moments by 0.3 μB on average, and gave an order to 10 of 11 that really have none. Its competing phases and elements may have used any of our builds. Put on one zero, their energies agreed within 0.13 meV per atom in nine of ten, but about one magnetic run in fifty ended in another state."}, "notes": ["The moments are spins alone, and a site's is that within a sphere whose radius is about 0.4 of its atom's shortest bond.", "The values with spin–orbit coupling rest on a further run, with no atom moved and the spins started along c. All the others leave it out.", "In our tests on five chlorides and bromides, the gap in r²SCAN with a U was up to 1.5 eV too narrow.", "With spin–orbit coupling a gap in r²SCAN+U+rVV10 is usually too narrow, so it needn't be nearer the real one than the gap without."], "caution": "Some of these results are doubtful; see the notes after them.", "structure": {"cell": {"a": 9.116, "c": 22.756}, "sites": [["K", "9d", 0.5, 0, 0.5], ["Tl", "9e", 0.5, 0, 0], ["V", "3b", 0, 0, 0.5], ["Br", "6c", 0, 0, 0.2473], ["Br", "18h", 0.14, 0.86, 0.5684]], "relaxed_in": "r²SCAN+U+rVV10 (U = 1 eV on V)", "starting_structure": "a calculated one from the Alexandria database"}, "values": {"magnetic_order": "ferromagnetic", "kind_of_order_is_decided_in_this_method": false, "net_moment_μB_per_formula_unit": 3.0, "magnetisation_T": 0.064, "site_moments_μB": {"V": 2.63}, "with_spin_orbit": {"sizes_of_spin_moments_μB": {"V": 2.63}, "net_spin_moment_μB_per_formula_unit": 3.0}, "without_it_on_the_same_k_points": {"sizes_of_spin_moments_μB": {"V": 2.63}, "net_spin_moment_μB_per_formula_unit": 3.0}, "list_of_orders": [{"order": "spins opposed in none of the V–V pairs at 9.12 Å and all at 9.23 Å", "energy_meV_per_magnetic_atom": -0.3}, {"order": "spins opposed in 2/3 of the V–V pairs at 9.12 Å and 2/3 at 9.23 Å", "energy_meV_per_magnetic_atom": -0.2}, {"order": "spins opposed in 2/3 of the V–V pairs at 9.12 Å and 1/3 at 9.23 Å", "energy_meV_per_magnetic_atom": -0.1}, {"order": "parallel spins", "energy_meV_per_magnetic_atom": 0}]}, "ground_state": {"method": "r²SCAN+U+rVV10", "program": "dft", "energy_above_hull_meV_per_atom": 45}, "notes_on_the_results": {"notes": ["By their coarse meshes of k-points, the list's energies can be several meV off.", "The magnetic order is undecided, since the lowest states are too close to rank with confidence. One of them has opposed spins and no net moment, and the values are for another. The spins lie 9.1 Å or more apart and hardly couple, so they would be paramagnetic at all but the lowest temperatures.", "No state is clearly lower than this one, of those found from five collinear starts. The list's distances and energies, per V, are from rougher runs with fewer k-points, on the structure relaxed from parallel spins. With the full k-points, and relaxed only where that promised a gain, the best other state lies 0.3 meV per V lower. That is so slight that parallel spins are shown by convention. The gap depends on the order: in r²SCAN+U+rVV10 and on the same k-points, another state, with opposed spins and no net moment, has a gap that is 0.16 eV wider. The list leaves out the state without moments, which lies at +3134."]}}